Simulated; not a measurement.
{"formula": "BaClF", "space_group": "P4/nmm", "property": "orbital make-up of the electronic states", "method": {"name": "r²SCAN, with Löwdin's projections of the states", "program": "our DFT code", "known_error": "In our tests on 61 crystals, our DFT code and VASP agreed within 0.05 eV on a centre and 1 point on a share nine times in ten, but another choice of orbitals often changes a share by 10 to 60% of itself, and typically moves a centre by 0.1 eV, or by 0.3 for an early metal's d and 0.7 for a metal's p."}, "notes": ["Our DFT code projects the states on free atoms' orbitals, made orthogonal by Löwdin's method, and our own script averages over energy, so counts and shares are approximate.", "A shell's centre is the mean energy of the middle 80% of its filled states, over all its element's atoms, and its marks are the means around their 10% and 90% points. Its count includes its share of the bonds, so a formally empty shell has one too.", "What a shell has below the lowest energy that is counted, as in the 2s bands of N, O and F, is left out, so its count can be short.", "Energies are from the valence-band top, and states are counted down to −12 eV, or −17 for Ba 5p. A shell may have gaps between its marks, so its centre is a mean and needn't be a level. Weight in a distant band can pull a mark far out, and the centre too.", "The shares of the highest filled and the lowest empty state are means over any states that are degenerate with them. Those within 0.3 eV can differ, since a flatter band nearby can outweigh that state.", "The rest of the states lies in shells that aren't named, such as most elements' outer s, or in no orbital, as between the atoms. Most metals' empty p shells aren't projected on, so their neighbours' counts and shares take in part of that weight.", "The empty d shell of Ba is projected on for the shares, and not for the counts.", "The d shell of Ba is wide enough to take in part of the neighbours' states, so its weight in the filled states can be too high.", "These states are calculated without spin–orbit coupling, which would split Ba 5p.", "The remaining notes are on the crystal's structure and ground state.", "The gap of a halide in r²SCAN is typically 25 to 35% too narrow, by our tests."], "structure": {"origin_choice": 2, "cell": {"a": 4.405, "c": 7.24}, "sites": [["Ba", "2c", 0.25, 0.25, 0.2039], ["Cl", "2c", 0.25, 0.25, 0.6495], ["F", "2a", 0.75, 0.25, 0]], "relaxed_in": "r²SCAN", "starting_structure": "a measured one from the Crystallography Open Database"}, "values": {"filled_shells": {"Ba 5p": {"electrons_per_atom": 6.0, "centre_eV": -9.68, "lower_mark_eV": -9.9, "upper_mark_eV": -8.9}, "Cl 3p": {"electrons_per_atom": 5.8, "centre_eV": -0.63, "lower_mark_eV": -1.5, "upper_mark_eV": -0.2}, "F 2p": {"electrons_per_atom": 5.8, "centre_eV": -2.11, "lower_mark_eV": -2.5, "upper_mark_eV": -1.5}}, "shares_within_0.3_eV_of_the_valence_band_top_percent": {"Cl 3p": 91, "F 2p": 5, "Ba 5d": 3, "the rest": 2}, "shares_within_0.3_eV_of_the_conduction_band_bottom_percent": {"Ba 5d": 81, "Cl 3p": 1, "the rest": 17}, "shares_of_the_highest_filled_state_percent": {"Cl 3p": 85, "F 2p": 12, "the rest": 3}, "shares_of_the_lowest_empty_state_percent": {"Ba 5d": 82, "the rest": 18}}, "ground_state": {"method": "r²SCAN", "program": "our DFT code", "energy_above_hull_meV_per_atom": 0, "magnetic_order": "none"}, "notes_on_the_results": {"notes": ["The highest energy at which Ba 5p holds most of the states is −9.40 eV, and the next band begins 6.75 eV above that."]}, "run_times": {"this_property": ["Our DFT code, r²SCAN single point with density of states, 2 runs (6 atoms, 144 k-points, 1,352-point k-mesh for the density of states): 13 to 14 s each on 4 vCPUs (AMD EPYC).", "Of these, the runs added for the analysis of the shells (methods run: r²SCAN) used 56 vCPU-seconds.", "Of these, the runs added for the analysis of the band edges (methods run: r²SCAN) used 52 vCPU-seconds.", "A calculation may also rest on runs that weren't added for it."]}}